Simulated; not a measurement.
{"formula": "SrCO3", "space_group": "Pmmn", "property": "Seebeck coefficient against doping and temperature", "of": {"carriers": "electrons"}, "method": {"name": "Boltzmann equation at a constant relaxation time, on r²SCAN's bands with spin–orbit coupling", "program": "The DFT code and BoltzTraP2 26.3.1", "known_error": "In our only tests with gaps over 1 eV in r²SCAN, on three oxides and TiCoSb, whose gaps reach 2.2 eV, it fell short of all 14 measured coefficients, typically by a third."}, "notes": ["BoltzTraP2 interpolated the bands from 310 k-points that symmetry leaves distinct, and misses further points near the edges by about 1 meV.", "Each mass is that of one parabolic band with as many electrons and the same conductivity or Seebeck coefficient.", "The values without an axis are for grains of all orientations side by side.", "While one sign of carrier conducts, the coefficient depends on how the relaxation time changes with energy, and not on its length. The second set of values has scattering in proportion to the density of states, which in doped crystals missed measurements by more, nearly always falling short, and sometimes had the wrong sign.", "Doping only moves the Fermi level in the static crystal's bands, which is crude at 10²¹ per cm³. Phonon drag and polarons are left out, and whether the crystal can be so doped or so heated isn't calculated.", "The remaining notes are on the crystal's structure and ground state.", "The gap in r²SCAN is typically 20 to 30% too narrow, by our tests."], "caution": "Some of these results are doubtful; see the notes after them.", "structure": {"origin_choice": 2, "cell": {"a": 5.014, "b": 5.212, "c": 4.449}, "sites": [["Sr", "2a", 0.25, 0.25, 0.1191], ["C", "2b", 0.25, 0.75, 0.4941], ["O", "2b", 0.25, 0.75, 0.2034], ["O", "4e", 0.25, 0.5356, 0.6361]], "relaxed_in": "r²SCAN", "starting_structure": "a calculated one from the Open Quantum Materials Database"}, "values": {"net_doping_per_cm3": [1e+18, 1e+19, 1e+20, 1e+21], "seebeck_coefficient_microvolt_per_K": {"300 K": [-783, -585, -388, -197], "600 K": [-849, -650, -452, -254], "900 K": [-876, -677, -479, -280]}, "seebeck_coefficient_with_scattering_by_density_of_states_microvolt_per_K": {"300 K": [-737, -539, -344, -175], "600 K": [-842, -644, -446, -254], "900 K": [-885, -687, -488, -292]}, "seebeck_coefficient_by_axis_microvolt_per_K": {"a": {"300 K": [-780, -582, -385, -195], "600 K": [-842, -644, -446, -248], "900 K": [-866, -668, -470, -270]}, "b": {"300 K": [-780, -582, -384, -194], "600 K": [-843, -645, -446, -248], "900 K": [-870, -672, -474, -274]}, "c": {"300 K": [-788, -590, -392, -201], "600 K": [-857, -659, -460, -263], "900 K": [-885, -687, -489, -290]}}, "conductivity_over_relaxation_time_1e18_per_ohm_m_s": {"300 K": [0.0099, 0.099, 0.99, 9.6], "600 K": [0.0094, 0.094, 0.94, 9.3], "900 K": [0.009, 0.09, 0.9, 9.0]}, "conductivity_over_relaxation_time_by_axis_1e18_per_ohm_m_s": {"a": {"300 K": [0.0095, 0.095, 0.94, 9.1], "600 K": [0.0087, 0.087, 0.87, 8.6], "900 K": [0.0081, 0.081, 0.81, 7.9]}, "b": {"300 K": [0.0085, 0.085, 0.84, 8.2], "600 K": [0.0078, 0.078, 0.78, 7.7], "900 K": [0.0073, 0.073, 0.73, 7.2]}, "c": {"300 K": [0.012, 0.12, 1.2, 12], "600 K": [0.012, 0.12, 1.2, 12], "900 K": [0.012, 0.12, 1.2, 12]}}, "fermi_level_above_the_conduction_band_bottom_eV": {"300 K": [-0.17, -0.11, -0.05, 0.02], "600 K": [-0.39, -0.27, -0.15, -0.02], "900 K": [-0.63, -0.45, -0.27, -0.08]}, "conductivity_mass_in_electron_masses": {"300 K": [2.8, 2.8, 2.9, 2.9], "600 K": [3.0, 3.0, 3.0, 3.0], "900 K": [3.1, 3.1, 3.1, 3.1]}, "seebeck_mass_in_electron_masses": {"300 K": [9.4, 9.4, 9.4, 9.3], "600 K": [7.8, 7.8, 7.8, 7.6], "900 K": [6.4, 6.4, 6.4, 6.2]}, "highest_power_factor_over_relaxation_time_1e10_W_per_m_K2_s": {"300 K": 37, "600 K": 60, "900 K": 70}, "doping_at_that_power_factor_per_cm3": {"300 K": 1e+21, "600 K": 1e+21, "900 K": 1e+21}, "seebeck_coefficient_at_that_power_factor_microvolt_per_K": {"300 K": -197, "600 K": -254, "900 K": -280}, "gap_of_these_bands_eV": 5.32}, "ground_state": {"method": "r²SCAN", "program": "dft", "energy_above_hull_meV_per_atom": 91, "magnetic_order": "none"}, "notes_on_the_results": {"notes": ["The bands have a gap of 5.32 eV, against a gap of 5.32 eV without spin–orbit coupling.", "Within 0.3 eV of their bottom, the conduction bands have minima at the zone-boundary point k = (0.5, 0, 0) (one valley, shared by 2 bands) and at a point near k = (0.21, 0.31, 0) (4 valleys). Here k is in the reciprocal axes of the conventional cell. Valleys with a barrier of under 15 meV between them count as one.", "The highest power factor is sought among the dopings of 10¹⁷ to 10²¹ per cm³ that give the coefficient the carriers' own sign, and leave the Fermi level within 0.5 eV of the gap. At 300, 600 and 900 K it is still rising at one of those limits.", "The remaining notes are on the crystal's structure and ground state.", "The crystal lies 91 meV per atom above another structure of this formula, a measured one (COD 9008198) in space group Pnma."]}, "run_times": {"this_property": ["r²SCAN+SOC single point with band energies, 3 runs (10 atoms, 96 k-points): from 8 s (bands at 63 k-points) to 20 s (bands at 249 k-points) on 16 vCPUs (AMD EPYC), summing to 37 s.", "BoltzTraP2, band interpolation and Boltzmann transport (10 atoms, 6 bands, 310 irreducible k-points): 6 s on 4 vCPUs (AMD EPYC).", "BoltzTraP2, band interpolation and search for valleys (10 atoms, 6 bands, 310 irreducible k-points): 3 s on 4 vCPUs (AMD EPYC).", "Together these used 10 vCPU-minutes."]}}